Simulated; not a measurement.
{"formula": "ScW6Mo5", "space_group": "Immm", "property": "Bader charges", "method": {"name": "r²SCAN, with Bader's analysis of the density", "program": "our DFT code", "known_error": "In our tests on over 100 crystals, our DFT code's and VASP's mean charges of an element differed by 0.01 e in the median, and by about 0.3 e at most, in perchlorates, where our DFT code's match a calculation with all the electrons."}, "notes": ["Sites are numbered by element in the order of the structure's list, and are given only where an element's atoms differ by 0.05 e or more.", "A Bader charge is not an oxidation state: in a salt it's usually smaller, and in an alloy it also counts how the atoms share the space.", "Our own script averages the atoms' charges, and gives any maximum of the density on a bond between two like atoms of a non-metal or metalloid to those atoms.", "Electrons between the atoms, as in an electride, count as an atom's unless the density has a maximum there.", "The values leave out spin–orbit coupling."], "values": {"mean_charges_e": {"Sc": 1.34, "W": -0.23, "Mo": 0.01}, "charges_of_unlike_sites_e": {"W1": -0.31, "W2": -0.19, "Mo1": 0.0, "Mo2": 0.06, "Mo3": -0.04}, "mean_basin_volumes_Å3": {"Sc": 9.5, "W": 17.5, "Mo": 15.4}}, "structure": {"cell": {"a": 4.496, "b": 6.352, "c": 13.442}, "sites": [["Sc", "2a", 0, 0, 0], ["W", "4h", 0, 0.2437, 0.5], ["W", "8l", 0, 0.2536, 0.1698], ["Mo", "2d", 0.5, 0, 0.5], ["Mo", "4i", 0, 0, 0.3335], ["Mo", "4j", 0.5, 0, 0.1663]], "relaxed_in": "r²SCAN", "starting_structure": "a calculated one from the Alexandria database"}, "ground_state": {"method": "r²SCAN", "program": "our DFT code", "energy_above_hull_meV_per_atom": 67, "magnetic_order": "none"}, "run_times": {"this_property": ["Our DFT code, r²SCAN single point with Bader charges (12 atoms, 480 k-points): 32 s on 16 vCPUs (Intel Xeon)."]}}